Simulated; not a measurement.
{"property": "capture of carriers at a defect's level", "host": "α-quartz SiO₂", "formula": "SiO2", "space_group": "P3_221", "defect": "C on a site of O next to C on a site of Si", "symbol": "C_O–C_Si", "level": "(+2/+1)", "series": ["Capture at the levels of C_O–C_Si in α-quartz SiO₂", "Capture at the (+2/+1) level of C_O in α-quartz SiO₂, alone and with a neighbouring defect", "Capture at the (+2/+1) level of C_Si in α-quartz SiO₂, alone and with a neighbouring defect"], "method": "Every value is calculated by DFT, and not measured, in our plane-wave PAW DFT code. Each is under its method's name: the screened hybrid HSE06; DD-r²SCAN, which is r²SCAN with a share of 1/ε∞ = 0.417 of unscreened exact exchange; the middle-range hybrid HISS; or plain r²SCAN, whose gap is too narrow. The cell has 144 sites, on r²SCAN's lattice, with one mean-value k-point and smooth cutoffs centred on 510 eV (HSE06 and HISS) and 540 eV (DD-r²SCAN and r²SCAN). Each charge's start came from a search of many sites, shapes and spins in r²SCAN and HSE06, on an earlier build. HSE06 relaxed those starts. To find two states that a downhill path joins, one charge's structure is then given the other charge and relaxed. Each method relaxed both states at those spins, and followed each along the line through the minima, with closed shells kept unpolarised. Lower electronic states were searched for at both minima's structures, and not at the other points. The points take a looser SCF tolerance than the default, which moved a test's energy by under 0.2 meV. Where the carrier leaves its orbital on the defect, the difference of the two curves is extended as a straight line. Levels have Kumagai and Oba's correction (Phys. Rev. B 89, 195205), and count from that method's own band edges. The ions beyond the cell are added, as a second vibration that a point charge displaces, to the relaxation energies, Huang–Rhys factors, light, barriers and cross-sections. Cross-sections follow Alkauskas, Yan and Van de Walle (Phys. Rev. B 90, 075202), on each method's anharmonic curves. All take HSE06's electron–phonon coupling with the bands within 26 meV of the edge, uncorrected for the cell's charge, and a point charge's Sommerfeld factor at HSE06's harmonic mean mass. That analysis is by our own code. There is no spin–orbit coupling, dispersion term, vibrational entropy or narrowing of the gap by vibrations.", "lab_check": {"result": "This kind missed most of the marks that were set before it was compared with measurements. Only its levels passed. The figures are HSE06's, mostly for Si, Ge and GaN, and no gate oxide or silicon nitride was checked.", "levels": "Passed in HSE06 and DD-r²SCAN, and missed in the other two. 55 of 57 were found, and missed by 0.13 eV on average (10% of the gap), and by up to 0.67. DD-r²SCAN's missed by 0.13, HISS's by 0.18 and r²SCAN's by 0.28. Differences within a host missed by 0.14 eV, which is 90% of their mean size, though those over 0.2 eV had the right sign in 93% of pairs. The only three in oxides (Ga₂O₃ and ZnO) were all about 0.4 eV too shallow (34 to 71% of their depth). HSE06's gaps of GaN and AlN are 8% too narrow, and the other hybrids' 5 to 16% too wide. Oxides' gaps may be further off.", "relaxation_energies": "Missed. 20 were too large by 0.17 eV on average (53% of the measured mean), as an offset and not a factor, and the other hybrids' were larger still. In GaN about 0.07 eV of that comes from how the measured ones are defined. Changes within a host were good to 28%, and those over 0.1 eV had the right sign in 96% of pairs. Ten phonon energies were 37% too low, largely as they leave out the ions beyond the cell.", "light": "Missed. All 16 energies were too low, by 0.45 eV on average (17%; DD-r²SCAN's missed by 12% and HISS's by 11%) and by up to 1.3 in ZnO, though changes over 0.2 eV within a host all had the right sign. Ten widths in GaN were within 11% on average, but their order was unreliable.", "cross_sections": "Missed badly. 30 of 44 got a value. The 16 that release under three times their relaxation energy were off by a median factor of 10, and by up to 10⁵. The other 14 were off by a median factor of about 6,000, and by up to 10¹⁰ or more, nearly all too low, as were all 7 at attractive centres.", "barriers": "Missed. The cross-sections' own had a value for only 11, which missed by 0.02 eV on average, or as much as their size. Of the 16 classical barriers on the curves, 8 were under 0.1 eV, and the rest were 0.12 to 2.3 eV. So a high barrier or a small cross-section here doesn't show that the real capture is slow."}, "known_error": "A random sample, of 69 levels of 25 defects, was repeated in HSE06 in a cell about twice as large, at one k-point. In gaps over 2 eV the levels moved by 0.3% of the gap on average, the relaxation energies by 1.5% of their mean and the barriers by 5% of theirs. In narrower gaps those were 1.3%, 7% and 27%, the last mostly in a few cases. Cross-sections typically moved under twofold, but at worst by over 10⁵ (in Ge). By the later, fuller set of those repeats, about one in nine distances between the minima, and one in seven Huang–Rhys factors, moved by 10% or more. Searching 26 crossings in all coordinates changed their barriers by about 20% of their mean, and lowered 5 by over 0.1 eV. In a small cell, VASP's HSE06 repeated 172 sums of the two relaxation energies to 0.3% of their mean in the wider gaps, and to 0.5% in the narrower. In one more it ended in another electronic state, and was 55% higher. A barrier that rests on an extended curve is rough. Searching 61 defects again, with three times the random moves, found a lower state at 7 of their 183 stable charges (4%).", "definitions": "Q is the mass-weighted distance along the straight line from the higher charge's minimum (x = 0) to the lower's (x = 1). A charge's relaxation energy is its energy at the other's structure above its own minimum. Its phonon energy is from the cell's curvature along Q about that minimum, and its Huang–Rhys factor counts the phonons in its relaxation. A barrier on the curves is the least classical energy at which the two states meet, with the carrier at its band's edge. Tunnelling or a crossing off the line can make a real activation energy far lower, and a repulsive centre's field adds to it. Marcus's is (released − λ)²/4λ, for the mean relaxation energy λ, where the two are within twofold. A capture is inverted if it releases more than the final charge's relaxation energy. Light's energies are vertical ones, between the level and that band's edge. They're given where they lie in the gap and both charges keep the carrier on the defect, and don't show that it glows. A width is at half height, for a Gaussian. It takes one vibration along the line for all those in the cell, and so is narrower than they would give wherever soft and stiff ones both take part. A cross-section is for direct capture by many phonons alone, into one final structure, and is the coefficient over √(3kT/m), with the density-of-states mass. It leaves out capture through excited or hydrogen-like states, other vibrations, Auger capture and light, so a real one can be far larger. The carrier is taken to be in its band, though many oxides trap holes by themselves. A host's atom between the sites, with an empty site beside it, has sometimes just swung aside by about 1 Å, with its bonds whole. A small v is a vacancy.", "notes_with_values_in_HSE06_unless_they_name_another_method": ["Some of these results are doubtful; see the notes after them."], "band_gap_eV": {"HSE06": 7.82, "DD-r²SCAN": 10.58, "HISS": 8.97, "r²SCAN": 6.61}, "level_above_valence_band_eV": {"HSE06": 1.81, "DD-r²SCAN": 3.27, "HISS": 2.37, "r²SCAN": 0.92}, "distance_between_the_minima_u½Å": {"HSE06": 2.9, "DD-r²SCAN": 2.79, "HISS": 2.82, "r²SCAN": 2.9}, "longest_move_of_an_atom_Å": {"HSE06": 0.25, "DD-r²SCAN": 0.24, "HISS": 0.24, "r²SCAN": 0.25}, "part_of_each_relaxation_energy_from_ions_beyond_the_cell_eV": 0.33, "states": [{"charge": 2, "net_spin_μB": 0, "structure_in_HSE06": "One C lies 0.52 Å from a 4-fold site of Si, with 2 O at 1.25 Å and 1 C at 1.53 Å. One C lies between the sites, with 1 O at 1.24 Å, 1 C at 1.53 Å and 1 Si at 2.03 Å. A 2-fold site of O is empty, 1.89 Å from the C and 1.28 Å from the C. Those two atoms are 1.53 Å apart.", "relaxation_energy_eV": {"HSE06": 1.53, "DD-r²SCAN": 1.66, "HISS": 1.63, "r²SCAN": 1.38}, "phonon_energy_meV": {"HSE06": 32, "DD-r²SCAN": 35, "HISS": 35, "r²SCAN": 31}, "Huang_Rhys_factor": {"HSE06": 40.0, "DD-r²SCAN": 40.0, "HISS": 40.0, "r²SCAN": 37.0}}, {"charge": 1, "net_spin_μB": 1, "structure_in_HSE06": "One C lies 0.48 Å from a 4-fold site of Si, with 2 O at 1.27 Å and 1 C at 1.45 Å. One C lies between the sites, with 1 O at 1.33 Å, 1 C at 1.45 Å and 1 Si at 1.93 Å. A 2-fold site of O is empty, 1.86 Å from the C and 1.29 Å from the C. Those two atoms are 1.45 Å apart.", "relaxation_energy_eV": {"HSE06": 1.6, "DD-r²SCAN": 1.7, "HISS": 1.68, "r²SCAN": 1.52}, "phonon_energy_meV": {"HSE06": 39, "DD-r²SCAN": 42, "HISS": 41, "r²SCAN": 38}, "Huang_Rhys_factor": {"HSE06": 35.0, "DD-r²SCAN": 35.0, "HISS": 35.0, "r²SCAN": 34.0}}], "electron_capture": {"reaction": "C_O–C_Si(+2) + e⁻ → C_O–C_Si(+1)", "centre": "attractive", "energy_released_eV": {"HSE06": 6.01, "DD-r²SCAN": 7.31, "HISS": 6.6, "r²SCAN": 5.68}, "barrier_rests_on_an_extended_curve_in": "HSE06, DD-r²SCAN, HISS and r²SCAN", "barrier_on_the_curves_eV": {"HSE06": "over 2.5", "DD-r²SCAN": "over 2.5", "HISS": "over 2.5", "r²SCAN": "over 2.5"}, "Marcus's_barrier_eV": {"HSE06": "over 2.5", "DD-r²SCAN": "over 2.5", "HISS": "over 2.5", "r²SCAN": "over 2.5"}, "emitted_light_eV": {"HSE06": 4.41, "DD-r²SCAN": 5.61, "HISS": 4.93, "r²SCAN": 4.16}, "its_width_at_0_K_eV": {"HSE06": 0.66, "DD-r²SCAN": 0.69, "HISS": 0.69, "r²SCAN": 0.65}, "absorbed_light_that_frees_the_carrier_eV": {"HSE06": 7.54, "DD-r²SCAN": 8.97, "HISS": 8.23}, "doubts_on_the_cross_section": "In HSE06 the capture releases over three times its relaxation energy, where one vibration gives far too little, and other routes usually take over. An attractive centre often captures much faster through its hydrogen-like states.", "direct_multiphonon_cross_section_at_300_K_cm²": {"HSE06": "under 1e-24", "DD-r²SCAN": "under 1e-24", "HISS": "under 1e-24", "r²SCAN": "under 1e-24"}, "in_HSE06": {"coupling_eV_per_u½Å": 0.039, "coupling_taken_at": "C_O–C_Si(+1)", "Sommerfeld_factor_at_300_K": 51.0}}, "hole_capture": {"reaction": "C_O–C_Si(+1) + h⁺ → C_O–C_Si(+2)", "centre": "repulsive", "energy_released_eV": {"HSE06": 1.81, "DD-r²SCAN": 3.27, "HISS": 2.37, "r²SCAN": 0.92}, "barrier_on_the_curves_eV": {"HSE06": 0.01, "r²SCAN": 0.05}, "Marcus's_barrier_eV": {"HSE06": 0.01, "DD-r²SCAN": 0.38, "HISS": 0.08, "r²SCAN": 0.05}, "emitted_light_eV": {"HSE06": 0.28, "DD-r²SCAN": 1.61, "HISS": 0.74}, "its_width_at_0_K_eV": {"DD-r²SCAN": 0.71}, "absorbed_light_that_frees_the_carrier_eV": {"HSE06": 3.41, "DD-r²SCAN": 4.97, "HISS": 4.05, "r²SCAN": 2.45}, "no_cross_section": "No usable electron–phonon coupling was obtained."}, "agreement_between_methods": {"the_level_lies": {"in the gap's lower half": "HSE06, DD-r²SCAN, HISS and r²SCAN"}, "the_lower_barrier_on_the_curves_is": {"the hole's": "HSE06, DD-r²SCAN, HISS and r²SCAN"}, "the_electron's_capture_is": {"inverted": "HSE06, DD-r²SCAN, HISS and r²SCAN"}, "the_hole's_capture_is": {"inverted": "HSE06, DD-r²SCAN and HISS", "not inverted": "r²SCAN"}, "range_of_λ_among_the_hybrids_as_percent_of_its_mean": 7}, "atoms_in_HSE06": {"orbital_that_takes_the_carrier": "By Löwdin's projections at x = 0.5 and one k-point, which can make like atoms differ, it has 54% on C2 (mostly p), 20% on O1 (mostly p) and 7% on C1 (mostly p), and 0% on the half of the atoms that is furthest from the defect.", "bonds_and_near_distances_that_change_most_Å_from_+2_to_+1": ["Si4–O1 1.830 → 1.672", "Si1–C2 2.033 → 1.931", "O1–C2 1.240 → 1.328", "C1–C2 1.526 → 1.451", "Si2–O3 1.765 → 1.703", "Si3–O2 1.762 → 1.711"], "columns": "atom | place at x = 0, in Å from the defect's middle | move to x = 1, in Å | moments at x = 0 and 1, in μB | Bader charges likewise", "nearest_atoms": ["C1 | -0.60 0.00 -0.88 | 0.02 -0.02 0.04 | 0.00 0.12 | 1.80 1.61", "C2 | -0.28 -0.22 0.60 | 0.01 -0.07 -0.05 | 0.00 0.48 | 0.55 0.11", "O1 | -1.30 -0.40 1.28 | -0.04 0.18 0.06 | 0.00 0.18 | -1.30 -1.39", "O2 | -0.44 -0.91 -1.72 | 0.20 0.13 -0.09 | 0.00 0.05 | -1.36 -1.40", "O3 | -1.11 1.11 -1.09 | -0.17 -0.10 0.03 | 0.00 0.06 | -1.35 -1.40", "Si1 | 1.55 -0.33 1.47 | -0.09 -0.04 -0.07 | 0.00 0.04 | 3.27 3.26", "O4 | 2.66 -0.41 0.33 | -0.02 -0.06 -0.01 | 0.00 0.00 | -1.67 -1.68", "Si2 | -2.10 1.96 -2.28 | -0.02 -0.05 0.03 | 0.00 0.01 | 3.34 3.35", "Si3 | 0.50 -2.31 -2.22 | 0.05 0.07 -0.01 | 0.00 0.01 | 3.34 3.34", "Si4 | -3.10 -0.23 1.56 | 0.10 0.06 0.00 | 0.00 0.01 | 3.33 3.34"]}, "curves_in_HSE06": {"columns": "x | Q in u½Å | the cell's energy in eV above its own minimum, of C_O–C_Si(+2) | of C_O–C_Si(+1). Brackets mark a point that the curve leaves out, as one charge's electrons are changing their state there or before it, and a dash one that wasn't obtained.", "points": ["-1.65 | -4.79 | 2.618 | –", "-1.21 | -3.51 | 1.402 | (4.466)", "-0.78 | -2.25 | 0.588 | 3.266", "-0.36 | -1.04 | 0.128 | 2.135", "0.00 | 0.00 | 0.000 | 1.268", "0.25 | 0.73 | 0.069 | 0.757", "0.50 | 1.45 | 0.282 | 0.356", "0.75 | 2.18 | 0.655 | 0.094", "1.00 | 2.90 | 1.199 | 0.000", "1.31 | 3.80 | 2.116 | 0.159", "1.60 | 4.63 | 3.181 | 0.616", "1.88 | 5.47 | (4.394) | 1.412", "2.18 | 6.34 | (5.771) | 2.608"]}, "host_crystal": {"primitive_cell_Å": ["4.9192 0.0000 0.0000", "-2.4596 4.2602 0.0000", "0.0000 0.0000 5.4160"], "supercell_matrix": [[-2, 1, 0], [-2, -3, 0], [2, 1, 2]], "nearest_image_Å": 13, "means_over_directions_in_r²SCAN": {"optical_permittivity": 2.4, "static_permittivity": 4.5, "mean_longitudinal_optical_phonon_meV": 124}, "masses_of_one_band_and_valley_in_HSE06": {"electron": {"density_of_states": 0.49, "harmonic_mean": 0.49}, "hole": {"density_of_states": 4.2, "harmonic_mean": 3.0}}}, "notes_on_the_results": {"notes_with_values_in_HSE06_unless_they_name_another_method": ["In C_O–C_Si(+2), C has left its site.", "A level that involves a strongly relaxed state can depend on the cell. "]}, "run_times": ["HSE06 relaxation and search for lower electronic states in our DFT code, 3 runs (144 atoms): 16 to 27 s each on one H100.", "HSE06 in our DFT code: both charges' relaxations, the points of both curves, and the searches for lower electronic states (144 atoms): 122 s on one H100.", "HSE06 relaxation of the perfect supercell, and band edges in the primitive cell, in our DFT code (144 atoms): 15 s on one H200.", "HSE06 electron–phonon couplings with the band edges in our DFT code (144 atoms): 122 s on one H100.", "DD-r²SCAN in our DFT code: both charges' relaxations, the points of both curves, and the searches for lower electronic states (144 atoms): 192 s on one H100.", "DD-r²SCAN relaxation of the perfect supercell, and band edges in the primitive cell, in our DFT code (144 atoms): 14 s on one H200.", "HISS in our DFT code: both charges' relaxations, the points of both curves, and the searches for lower electronic states (144 atoms): 175 s on one H100.", "HISS relaxation of the perfect supercell, and band edges in the primitive cell, in our DFT code (144 atoms): 24 s on one H200.", "r²SCAN in our DFT code: both charges' relaxations, the points of both curves, and the searches for lower electronic states (144 atoms): 664 s on 32 vCPUs (AMD EPYC 9755).", "r²SCAN relaxation of the perfect supercell, and band edges in the primitive cell, in our DFT code (144 atoms): 10 s on 32 vCPUs (AMD EPYC)."]}